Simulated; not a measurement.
{"formula": "Sr4CaMn2O6S2", "space_group": "P-4m2", "property": "pair of antisites", "of": {"defect": "Ca and Sr on each other's sites", "charge": 0}, "method": {"name": "r²SCAN supercell, relaxed in a fixed cell", "program": "dft", "known_error": "It wasn't checked against measurement; in our tests larger cells changed it by up to 0.52 eV, and may change it by more where the two atoms aren't neighbours or leave their sites."}, "notes": ["Two nearby atoms of unlike elements, from among Ca, Mn and Sr, were exchanged in a ferromagnetic supercell of 75 atoms that repeats every 8.6 Å, and all atoms were relaxed in the fixed cell.", "An element's sites are numbered in the order in which the structure lists them.", "The remaining notes are on the crystal's structure and ground state.", "Without a U, r²SCAN can turn an insulating oxide or halide with moments into a metal.", "r²SCAN can give a metal moments that are too large, or that the real one lacks, and can choose the wrong order."], "caution": "The crystal's structure or ground state is in some doubt; see the notes after the results.", "structure": {"cell": {"a": 3.86, "c": 16.893}, "sites": [["Sr", "2g", 0, 0.5, 0.2041], ["Sr", "2g", 0, 0.5, 0.4199], ["Ca", "1a", 0, 0, 0], ["Mn", "2g", 0, 0.5, 0.6821], ["O", "2e", 0, 0, 0.3015], ["O", "2f", 0.5, 0.5, 0.3017], ["O", "2g", 0, 0.5, 0.5652], ["S", "2g", 0, 0.5, 0.8882]], "relaxed_in": "r²SCAN", "starting_structure": "a calculated one from the Materials Project"}, "values": {"energy_to_exchange_two_nearby_atoms_eV": 0.23}, "ground_state": {"method": "r²SCAN", "program": "dft", "energy_above_hull_meV_per_atom": 93, "magnetic_order": "ferromagnetic", "kind_of_order_is_decided_in_this_method": false}, "notes_on_the_results": {"notes": ["The cheapest pair is Ca–Sr1 (3.95 Å), whose exchange takes 0.23 eV.", "The mean distance to the atoms that were nearest to each site goes from 2.70 to 2.81 Å with Sr on Ca's site (4 S) and from 2.54 to 2.38 Å with Ca on Sr1's site (4 O).", "A learned potential (PET-OMat) gave DFT its first guesses, and found no other low minimum by pushing the atoms around this pair, leaving aside any in which it goes back. Also relaxed: Ca–Sr2 (7.35 Å), 0.21 eV higher; Ca–Mn (5.71 Å), 0.77 eV higher. That comparison is only on the relaxation's coarser k-points. Further pairs were relaxed only with that potential, which puts Mn–Sr1 (3.34 Å) and Mn–Sr2 (3.23 Å) higher, though it can misrank them.", "The remaining notes are on the crystal's structure and ground state.", "The magnetic order is undecided, since the lowest states are too close to rank with confidence.", "The ground state's Fermi level lies about 0.8 eV above a gap of about 0.4 eV, with 2 electrons between them for every 15 atoms."]}, "run_times": {"this_property": ["The learned potential PET-OMat, relaxations of a supercell with an antisite pair (75 atoms, 5 defect positions): 49 s on 16 vCPUs (Intel Xeon).", "r²SCAN relaxation in a fixed cell, 5 runs (75 atoms, 16 k-points, spin-polarised): from 96 s (5 steps) to 6.0 min (15 steps) on 16 vCPUs (AMD EPYC), summing to 14 min.", "r²SCAN single point, 3 runs (spin-polarised): from 93 s (75 atoms, 16 k-points) to 12 min (75 atoms, 140 k-points) on 16 vCPUs (AMD EPYC), summing to 15 min.", "r²SCAN single point (15 atoms, 80 k-points, spin-polarised): 65 s on 4 vCPUs (Intel Xeon).", "Together these used 8.1 vCPU-hours.", "Its runs, timed or not, include those on the perfect crystal."]}}